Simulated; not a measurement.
{"formula": "AgAl5S8", "space_group": "F-43m", "property": "effective masses", "method": {"name": "r²SCAN without spin–orbit coupling or phonons, as the bare bands' conductivity masses, averaged over each edge's carriers at 300 K", "program": "The DFT code and BoltzTraP2 26.3.1", "known_error": "In our tests against HSE06 with spin–orbit coupling, r²SCAN's mean masses were 8% off for the electrons of 12 semiconductors and 13% off for the holes of nine, which were mostly too light."}, "notes": ["The distance to the next band is the least at one k-point, among the states within 0.1 eV of the edge.", "Coordinates of k are in the reciprocal axes of the conventional cell.", "The remaining notes are on the crystal's structure and ground state.", "r²SCAN puts Cu's and Ag's filled d levels too high, so such a compound's gap is typically 0.6 to 1.1 eV too narrow, and can close."], "values": {"electron_mass_mₑ": 0.31, "electron_density_of_states_mass_mₑ": 0.28, "effective_density_of_conduction_states_at_300_K_per_cm3": 3.8e+18, "conduction_bottom_at": "Γ", "distance_to_the_next_conduction_band_eV": 0.09, "hole_mass_mₑ": 1.5, "hole_density_of_states_mass_mₑ": 7.9, "effective_density_of_valence_states_at_300_K_per_cm3": 5.6e+20, "valence_top_at": "near k = (0.33, 0.33, 0)", "distance_to_the_next_valence_band_eV": 0.0}, "structure": {"cell": {"a": 10.12}, "sites": [["Ag", "4a", 0, 0, 0], ["Al", "4c", 0.25, 0.25, 0.25], ["Al", "16e", 0.6318, 0.6318, 0.6318], ["S", "16e", 0.3832, 0.3832, 0.3832], ["S", "16e", 0.8632, 0.8632, 0.8632]], "relaxed_in": "r²SCAN", "starting_structure": "a calculated one from the Materials Project"}, "ground_state": {"method": "r²SCAN", "program": "dft", "energy_above_hull_meV_per_atom": 27, "magnetic_order": "none"}, "run_times": {"this_property": ["r²SCAN single point with band energies, 2 runs (14 atoms, 4×4×4 k-mesh): 8 s (bands at 1 k-point) and 12 s (bands at 16 k-points) on 4 vCPUs (AMD EPYC).", "r²SCAN single point with band energies, 5 runs (14 atoms, 4×4×4 k-mesh): from 8 s (bands at 80 k-points) to 16 s (bands at 320 k-points) on 16 vCPUs (AMD EPYC), summing to 62 s.", "BoltzTraP2, band interpolation and Boltzmann transport (14 atoms, 7 bands, 447 irreducible k-points): 14 s on 4 vCPUs (Intel Xeon).", "Together these used 19 vCPU-minutes."]}}